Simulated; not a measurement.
{"formula": "TlTaSe3", "space_group": "Pnma", "property": "phonon spectrum", "method": {"name": "harmonic phonons by finite displacements in r²SCAN+rVV10", "program": "Our DFT code for the forces and phonopy 4.13 for the interpolation, with our own scripts for the force constants and sums", "known_error": "In our tests of r²SCAN, 11 of 136 crystals with a measured structure had an imaginary mode, and in 7 crystals whose lowest mode was at 20i to 73i cm⁻¹, VASP's lay within 9 cm⁻¹ of it."}, "notes": ["The force constants are from frozen waves at 8 distinct wavevectors, on a superlattice that is at least 7 Å across.", "The LO–TO splitting is from Born charges and ε∞ found by perturbation theory in our DFT code with r²SCAN.", "The optical frequencies at Γ are without the shift of the longitudinal modes.", "The zone's boundary is listed only where a wave doubles the cell.", "The dispersion's lines are in the reciprocal axes of the conventional cell, and run from Γ up to the wave that doubles the primitive cell. A point with * is interpolated, which is least sure for the lowest branches, and can make a real mode imaginary. At ζ = 0 the longitudinal modes have their shift for that direction. On a superlattice under 10 Å across, a low mode with * can be off by half or more, as one was in our test of HfVGe.", "A negative frequency is an imaginary one.", "Wavevectors q are in the reciprocal axes of the conventional cell.", "The vibrations are calculated without spin–orbit coupling, which can shift them with such heavy atoms."], "caution": "Some of these results are doubtful; see the notes after them.", "values": {"has_imaginary_modes": true, "most_imaginary_frequency_cm-1": -27, "most_imaginary_at": "Γ", "highest_frequency_cm-1": 281, "optical_frequencies_at_gamma_cm-1": [-27, -23, -21, -20, 28, 30, 30, 31, 36, 36, 37, 38, 40, 42, 43, 45, 46, 47, 53, 60, 60, 74, 83, 91, 92, 92, 94, 95, 96, 97, 98, 106, 107, 117, 117, 120, 122, 136, 140, 151, 151, 154, 155, 156, 156, 208, 209, 210, 211, 213, 215, 216, 218, 266, 275, 278, 280], "highest_longitudinal_frequency_at_gamma_cm-1": 281, "frequencies_at_zone_boundary_cm-1": {"q = (0, 0, 1/2)": [-25, -25, -20, -20, 17, 17, 18, 18, 26, 26, 36, 36, 36, 36, 38, 38, 42, 42, 47, 47, 52, 52, 62, 62, 79, 79, 92, 92, 94, 94, 97, 97, 97, 97, 107, 107, 117, 117, 121, 121, 139, 139, 151, 151, 154, 154, 156, 156, 209, 209, 210, 210, 214, 214, 217, 217, 277, 277, 280, 280], "q = (1/2, 0, 0)": [-24, -24, -22, -22, 18, 18, 27, 27, 29, 29, 33, 33, 34, 34, 42, 42, 42, 42, 48, 48, 52, 52, 61, 61, 80, 80, 91, 91, 93, 93, 95, 95, 96, 96, 106, 106, 116, 116, 125, 125, 139, 139, 152, 152, 154, 154, 156, 156, 208, 208, 211, 211, 217, 217, 222, 222, 270, 270, 279, 279], "q = (1/2, 0, 1/2)": [-24, -24, -22, -22, 22, 22, 22, 22, 30, 30, 32, 32, 33, 33, 42, 42, 47, 47, 52, 52, 53, 53, 55, 55, 80, 80, 91, 91, 93, 93, 94, 94, 96, 96, 106, 106, 117, 117, 124, 124, 139, 139, 152, 152, 154, 154, 156, 156, 208, 208, 212, 212, 216, 216, 221, 221, 271, 271, 278, 278], "q = (0, 1/2, 0)": [28, 28, 30, 30, 33, 33, 38, 38, 39, 39, 52, 52, 57, 57, 60, 60, 82, 82, 83, 83, 97, 97, 98, 98, 99, 99, 103, 103, 114, 114, 116, 116, 120, 120, 120, 120, 140, 140, 141, 141, 171, 171, 171, 171, 182, 182, 182, 182, 206, 206, 207, 207, 211, 211, 212, 212, 258, 258, 261, 261], "q = (0, 1/2, 1/2)": [28, 28, 30, 30, 33, 33, 38, 38, 39, 39, 52, 52, 57, 57, 60, 60, 82, 82, 83, 83, 97, 97, 98, 98, 99, 99, 103, 103, 113, 113, 116, 116, 120, 120, 120, 120, 140, 140, 141, 141, 171, 171, 171, 171, 182, 182, 182, 182, 206, 206, 207, 207, 211, 211, 212, 212, 258, 258, 261, 261], "q = (1/2, 1/2, 0)": [30, 30, 30, 30, 35, 35, 35, 35, 47, 47, 47, 47, 58, 58, 58, 58, 82, 82, 82, 82, 97, 97, 97, 97, 100, 100, 100, 100, 115, 115, 115, 115, 122, 122, 122, 122, 141, 141, 141, 141, 170, 170, 170, 170, 182, 182, 182, 182, 207, 207, 207, 207, 212, 212, 212, 212, 259, 259, 259, 259], "q = (1/2, 1/2, 1/2)": [30, 30, 30, 30, 35, 35, 35, 35, 48, 48, 48, 48, 58, 58, 58, 58, 82, 82, 82, 82, 97, 97, 97, 97, 100, 100, 100, 100, 116, 116, 116, 116, 121, 121, 121, 121, 141, 141, 141, 141, 170, 170, 170, 170, 182, 182, 182, 182, 207, 207, 207, 207, 212, 212, 212, 212, 259, 259, 259, 259]}, "dispersion_cm-1": {"(ζ, 0, 0)": {"ζ = 0": [-27, -23, -21, -20, 0, 0, 0, 28, 30, 30, 31, 36, 36, 37, 37, 40, 42, 43, 45, 46, 53, 58, 60, 60, 74, 83, 91, 92, 94, 95, 96, 97, 98, 98, 106, 107, 117, 117, 122, 125, 137, 140, 151, 151, 154, 155, 156, 156, 209, 210, 211, 213, 215, 216, 216, 224, 266, 275, 280, 280], "ζ = 1/4*": [-25, -23, -22, -21, 13, 17, 20, 24, 26, 31, 33, 35, 35, 35, 39, 40, 43, 43, 44, 51, 53, 56, 59, 59, 76, 83, 91, 92, 94, 94, 96, 96, 96, 97, 106, 107, 116, 117, 123, 125, 138, 140, 151, 151, 154, 154, 156, 156, 208, 209, 211, 212, 216, 217, 218, 224, 267, 273, 279, 280], "ζ = 1/2": [-24, -24, -22, -22, 18, 18, 27, 27, 29, 29, 33, 33, 34, 34, 42, 42, 42, 42, 48, 48, 52, 52, 61, 61, 80, 80, 91, 91, 93, 93, 95, 95, 96, 96, 106, 106, 116, 116, 125, 125, 139, 139, 152, 152, 154, 154, 156, 156, 208, 208, 211, 211, 217, 217, 222, 222, 270, 270, 279, 279]}, "(0, ζ, 0)": {"ζ = 0": [-27, -21, -20, 0, 0, 0, 28, 30, 30, 31, 36, 36, 37, 37, 37, 40, 42, 45, 46, 47, 53, 60, 60, 74, 83, 91, 92, 92, 94, 95, 96, 97, 98, 106, 107, 117, 117, 120, 122, 136, 140, 149, 151, 154, 155, 156, 156, 178, 208, 209, 210, 211, 213, 215, 216, 218, 266, 275, 278, 280], "ζ = 1/4*": [26, 26, 30, 30, 32, 33, 35, 36, 42, 44, 45, 49, 51, 58, 58, 59, 61, 64, 73, 73, 91, 94, 94, 95, 99, 100, 101, 103, 104, 105, 109, 110, 114, 114, 117, 119, 133, 134, 144, 148, 164, 165, 167, 167, 179, 181, 181, 185, 192, 192, 196, 196, 207, 207, 207, 210, 263, 265, 266, 267], "ζ = 1/2": [28, 28, 30, 30, 33, 33, 38, 38, 39, 39, 52, 52, 57, 57, 60, 60, 82, 82, 83, 83, 97, 97, 98, 98, 99, 99, 103, 103, 114, 114, 116, 116, 120, 120, 120, 120, 140, 140, 141, 141, 171, 171, 171, 171, 182, 182, 182, 182, 206, 206, 207, 207, 211, 211, 212, 212, 258, 258, 261, 261]}, "(0, 0, ζ)": {"ζ = 0": [-27, -23, -21, -20, 0, 0, 0, 28, 30, 30, 31, 36, 36, 37, 37, 40, 43, 45, 46, 47, 49, 53, 60, 65, 74, 83, 91, 92, 92, 95, 96, 96, 97, 98, 106, 107, 117, 117, 120, 122, 136, 143, 151, 151, 154, 155, 156, 156, 208, 209, 210, 211, 213, 215, 217, 218, 275, 278, 280, 281], "ζ = 1/4*": [-27, -24, -20, -20, 9, 9, 13, 24, 25, 33, 34, 34, 36, 37, 38, 40, 40, 43, 46, 49, 50, 53, 60, 64, 76, 82, 92, 92, 93, 95, 96, 97, 97, 98, 106, 107, 117, 117, 120, 122, 137, 142, 151, 151, 154, 155, 156, 156, 208, 209, 210, 211, 214, 215, 217, 218, 275, 278, 280, 281], "ζ = 1/2": [-25, -25, -20, -20, 17, 17, 18, 18, 26, 26, 36, 36, 36, 36, 38, 38, 42, 42, 47, 47, 52, 52, 62, 62, 79, 79, 92, 92, 94, 94, 97, 97, 97, 97, 107, 107, 117, 117, 121, 121, 139, 139, 151, 151, 154, 154, 156, 156, 209, 209, 210, 210, 214, 214, 217, 217, 277, 277, 280, 280]}}, "density_of_states": {"bin_width_cm-1": 20, "percent_of_modes": [1, 15, 12, 6, 11, 13, 5, 7, 6, 6, 11, 0, 1, 6, 0], "percent_imaginary": 0.6}, "mean_frequency_cm-1": null, "zero_point_energy_meV_per_atom": null, "vibrational_entropy_J_per_K_mol_atoms": null, "isochoric_heat_capacity_J_per_K_mol_atoms": null}, "structure": {"cell": {"a": 9.546, "b": 3.633, "c": 14.813}, "sites": [["Tl", "4c", -0.0225, 0.25, 0.1714], ["Ta", "4c", 0.1627, 0.25, 0.5714], ["Se", "4c", 0.027, 0.25, 0.3996], ["Se", "4c", 0.1825, 0.25, -0.0009], ["Se", "4c", 0.257, 0.25, 0.7197]], "relaxed_in": "r²SCAN+rVV10", "starting_structure": "a calculated one from the Materials Project"}, "ground_state": {"method": "r²SCAN+rVV10", "program": "our DFT code", "energy_above_hull_meV_per_atom": 0, "magnetic_order": "none"}, "notes_on_the_results": {"notes": ["There are imaginary modes at 4 of the 8 wavevectors that were calculated. The lowest calculated mode is 27i cm⁻¹ at Γ. It has 82% of its kinetic energy on Ta and 17% on Se, and moves the atoms mostly along b. Ta moves furthest. So the crystal would distort at 0 K, unless zero-point motion prevents it. Heat can make such a structure stable, which harmonic phonons can't show.", "The sums over the modes don't count as values, since they need every mode to be real. With every imaginary mode, which is 0.6% of all, taken as a real one of the same size, the sums over the zone give a mean frequency of 118 cm⁻¹, a zero-point energy of 22.0 meV per atom, and at 298 K an entropy of 44.8 and a heat capacity of 24.1 J/(K·mol of atoms). The lowest gap in the spectrum runs from 224 to 258 cm⁻¹.", "The remaining notes are on the crystal's structure and ground state.", "The ground state's band edges weren't searched for again with spin–orbit coupling, so its gap with that may be too wide.", "In r²SCAN+rVV10, a gap as narrow as this crystal's is often half the real one, or less."]}, "run_times": {"this_property": ["Our DFT code, r²SCAN+rVV10 single point, 83 runs: from 18 s (20 atoms, 128 k-points) to 5.3 min (40 atoms, 64 k-points) on 16 vCPUs, summing to 3.2 h.", "Our DFT code, r²SCAN DFPT permittivity and Born charges with their ground state (20 atoms, 84 k-points, 336-point k-mesh for the density and further k-points of its own for the field's response): 2.6 min on 16 vCPUs (AMD EPYC).", "phonopy, phonon spectrum and thermal properties from given force constants (20 atoms): 3 s on 4 vCPUs (AMD EPYC).", "phonopy, phonon density of states from given force constants (20 atoms): 2 s on 4 vCPUs (AMD EPYC).", "phonopy, phonon dispersion from given force constants (20 atoms): 2 s on 4 vCPUs (AMD EPYC).", "Together these used 53 vCPU-hours."]}}